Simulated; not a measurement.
{"formula": "La4IrPSe2", "space_group": "P2/m", "property": "optical response and colour of a metal", "method": {"name": "r²SCAN+rVV10", "program": "dft", "known_error": "In our tests on 21 metals, its reflectance near 633 nm missed the measured one by 4 percentage points in the median, but by 19 to 28 in copper, TiN and AuAl₂, and in an earlier test by 38 in VN."}, "notes": ["The spectrum is that of independent particles, without local fields or spin–orbit coupling. The free electrons' damping isn't calculated, but taken as 0.1 eV. The transitions between bands are smeared by 0.1 eV, and their lifetimes, which would smooth peaks and dips, are left out.", "A reflectance is a flat surface's at normal incidence, and the colour is that of its mirror reflection in daylight. They and ε are means over polarisations. The film is free-standing and has that mean ε, and the sunlight is AM1.5G. The sphere is far smaller than the wavelength, and a value for a range is a mean over photon energy.", "r²SCAN+rVV10 misplaces the f levels of La, so the transitions from or to them are unreliable.", "The lowest plasmon is taken as the first energy at which ε₁ rises through zero with an ε₂ under 2, or under 5 if that zero is sharp. The strongest peak of energy loss can lie far higher. Over 8 eV ε₁ often grazes zero, so the plasmon can be many eV wide, and another zero could have counted. Its energy hasn't been tested against measurement."], "structure": {"cell": {"a": 7.383, "b": 4.238, "c": 7.502, "beta": 107.73}, "sites": [["La", "2m", 0.2436, 0, 0.776], ["La", "2n", 0.2436, 0.5, 0.2334], ["Ir", "1a", 0, 0, 0], ["P", "1e", 0.5, 0.5, 0], ["Se", "1f", 0, 0.5, 0.5], ["Se", "1g", 0.5, 0, 0.5]], "relaxed_in": "r²SCAN+rVV10", "starting_structure": "a calculated one from the Alexandria database"}, "values": {"unscreened_plasma_energy_of_free_electrons_eV": 2.23, "least_unscreened_plasma_energy_over_polarisations_eV": 1.84, "polarisation_of_plasmon_and_onset": "in the direction in which the crystal conducts best", "lowest_plasmon_eV": 11.7, "interband_onset_eV": null, "reflectance_percent": {"450 nm": 38, "550 nm": 34, "633 nm": 28, "650 nm": 27}, "permittivity_at_633_nm": {"ε1": 9.8, "ε2": 2.9}, "interband_ε2": {"0.5 eV": 27, "0.75 eV": 8.0, "1 eV": 4.3, "1.25 eV": 2.9, "1.5 eV": 3.1, "2 eV": 3.0, "3 eV": 10, "5 eV": 8.3}, "colour_CIELAB": {"L*": 64, "a*": -4, "b*": -6, "C*": 7}, "sunlight_absorbed_by_an_opaque_piece_percent": 67, "daylight_through_a_10_nm_film_percent": 50, "width_of_hyperbolic_range_eV": 0.11, "absorption_of_a_small_sphere_in_water_um2_per_um3": {"400 to 700 nm": 7.8, "700 to 1350 nm": 8.1}, "mean_interband_ε2_from_800_to_2500_nm": 7.1}, "ground_state": {"method": "r²SCAN+rVV10", "program": "dft", "energy_above_hull_meV_per_atom": 48, "magnetic_order": "none"}, "notes_on_the_results": {"notes": ["The free electrons' plasma energy is 2.23 eV (2.5 along b, 2.3 at 39° from a and 1.8 at 21° from c). The plasmon is given for light polarised in the direction in which the crystal conducts best. That polarisation's ε₁ first rises through zero at 1.23 eV, but with an ε₂ of 4.4 that is too damped to count as a plasmon. With such a loss a zero counts only if its width is under a fifth of its energy, and this one's width is 0.53 eV. The lowest zero that is sharp, or has little loss, is the plasmon at 11.70 eV.", "Up to 8 eV, the mean ε₂ of the transitions between bands has local peaks of 11 at 3.0 eV and 11 at 4.4 eV. For light polarised in the direction in which the crystal conducts best, the ε₂ of the transitions between bands is already over 1 at 0.3 eV, the lowest energy that is looked at, so no onset is given. A clear window, in which it stays under 1 just above the plasmon, is looked for only where the plasmon lies under 5 eV.", "At 633 nm, depending on the polarisation, the reflectance runs from 24 to 31%, a contrast of 6 points by the unrounded values.", "Between 0.5 and 5 eV, a small sphere of it in water absorbs with its most prominent peak at 1.00 eV, where its cross-section for each volume is 19 μm² per μm³ and ε is −3.1 + 2.7i for the polarisation that absorbs most. By 5 eV that cross-section has risen further, to 45. The sphere's plasmon needs ε₁ near −3.5 and a small ε₂.", "From 0.90 eV to 1.01 eV the crystal is hyperbolic: ε₁ is negative for one polarisation and positive for another, and in both larger in size than ε₂. The loss matters least at 0.97 eV, where ε is −4.3 + 3.0i at 51° from a and 5.6 + 4.1i at 33° from c. Its lower end is set by the positive ε₁, and just beyond it ε is 4.5 + 4.7i at 33° from c. Its upper end is set by the negative ε₁, and just beyond it ε is −2.5 + 2.6i at 50° from a."]}, "run_times": {"this_property": ["r²SCAN+rVV10 single point with independent-particle optics (8 atoms, 250 k-points, 165 bands, k·p interpolation between the k-points): 45 s on 16 vCPUs (AMD EPYC)."]}}